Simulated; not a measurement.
{"formula": "Sc2HfAuN", "space_group": "P4/mmm", "property": "orbital make-up of the electronic states", "method": {"name": "r²SCAN, with Löwdin's projections of the states", "program": "our DFT code", "known_error": "In our tests on 61 crystals, our DFT code and VASP agreed within 0.05 eV on a centre and 1 point on a share nine times in ten, but another choice of orbitals often changes a share by 10 to 60% of itself, and typically moves a centre by 0.1 eV, or by 0.3 for an early metal's d and 0.7 for a metal's p."}, "notes": ["Our DFT code projects the states on free atoms' orbitals, made orthogonal by Löwdin's method, and our own script averages over energy, so counts and shares are approximate.", "A shell's centre is the mean energy of the middle 80% of its filled states, over all its element's atoms, and its marks are the means around their 10% and 90% points. Its count includes its share of the bonds, so a formally empty shell has one too.", "What a shell has below the lowest energy that is counted, as in the 2s bands of N, O and F, is left out, so its count can be short.", "Energies are from the Fermi level, and states are counted down to −12 eV. A shell may have gaps between its marks, so its centre is a mean and needn't be a level. Weight in a distant band can pull a mark far out, and the centre too.", "Densities of states are of both spins, and are converged to about 5%, except beside narrow peaks and in dips. Those at the Fermi level are averaged over about 0.1 eV, so beside a steep edge they take in its tail.", "The rest of the states lies in shells that aren't named, such as most elements' outer s, or in no orbital, as between the atoms. Most metals' empty p shells aren't projected on, so their neighbours' counts and shares take in part of that weight.", "The d shell of Sc is wide enough to take in part of the neighbours' states, so its weight in the filled states and at the Fermi level can be too high.", "These states are calculated without spin–orbit coupling, which would split Au 5d and Hf 5d."], "structure": {"cell": {"a": 4.358, "c": 4.405}, "sites": [["Sc", "2e", 0, 0.5, 0.5], ["Hf", "1a", 0, 0, 0], ["Au", "1c", 0.5, 0.5, 0], ["N", "1b", 0, 0, 0.5]], "relaxed_in": "r²SCAN", "starting_structure": "a calculated one from the Alexandria database"}, "values": {"filled_shells": {"Sc 3d": {"electrons_per_atom": 1.8, "centre_eV": -2.03, "lower_mark_eV": -5.3, "upper_mark_eV": -0.2}, "Hf 5d": {"electrons_per_atom": 2.8, "centre_eV": -2.23, "lower_mark_eV": -5.4, "upper_mark_eV": -0.2}, "Au 5d": {"electrons_per_atom": 9.5, "centre_eV": -4.6, "lower_mark_eV": -5.0, "upper_mark_eV": -4.0}, "N 2p": {"electrons_per_atom": 4.2, "centre_eV": -4.62, "lower_mark_eV": -6.1, "upper_mark_eV": -3.4}}, "states_at_the_fermi_level_per_eV_per_atom": 0.41, "mean_states_per_eV_per_atom_in_ranges_from_the_fermi_level": {"−1.5 to 0 eV": 0.66, "−0.3 to 0 eV": 1.02, "0 to 0.3 eV": 0.25, "0 to 1.5 eV": 0.47}, "shares_at_the_fermi_level_percent": {"Sc 3d": 49, "Hf 5d": 25, "Au 5d": 5, "N 2p": 1, "the rest": 21}, "states_at_the_fermi_level_per_eV_per_atom_of_its_element": {"Sc 3d": 0.5, "Hf 5d": 0.51, "Au 5d": 0.092, "N 2p": 0.016}}, "ground_state": {"method": "r²SCAN", "program": "our DFT code", "energy_above_hull_meV_per_atom": 35, "magnetic_order": "none"}, "notes_on_the_results": {"notes": ["Within 1.5 eV of the Fermi level the density of states, per eV and atom and averaged over about 0.1 eV, is highest (1.19) at −0.25 eV. It stays above half of that from −0.72 to −0.03 eV. Within 1.5 eV of the Fermi level it is lowest (0.24) at +0.15 eV."]}, "run_times": {"this_property": ["Our DFT code, r²SCAN single point with density of states (5 atoms, 8×8×8 k-mesh, 15×15×15 k-mesh for the density of states): 25 s on 4 vCPUs (AMD EPYC)."]}}